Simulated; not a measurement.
{"formula": "C8H5F2N3S", "space_group": "P2_1/c", "property": "relaxed structure and formation energy", "method": {"name": "r²SCAN+rVV10", "program": "dft", "known_error": "On molecular and organic crystals with hydrogen in our tests, none with a Hubbard U, it put 14 formation energies 0.1 eV per atom below their measured enthalpies, and made volumes 5% too small, on average. Its competing phases and elements may have used any of our builds. Put on one zero, their energies agreed within 0.13 meV per atom in nine of ten, but about one magnetic run in fifty ended in another state."}, "notes": ["The hull is built from a list of measured and predicted phases of these elements, in the same method. Most of those were relaxed by a learned potential and then loosely by DFT, which in a few left the potential's cell as it was.", "The formation energy leaves out zero-point energy, which matters with so much hydrogen, and in our tests those of compounds rich in N–H bonds lay 0.06 to 0.19 eV per atom below their measured enthalpies.", "The cohesive energy is relative to free atoms, and not to free molecules.", "An organic compound can lie far above the hull and still keep, since its bonds change only over high barriers.", "The groups are judged by their atoms' distances, and leave out bonds to metals.", "A label such as C1 counts that element's sites, in the structure's order.", "The formation energy is relative to graphite, H₂ molecules, N₂ molecules, orthorhombic S₈ and F₂ molecules.", "Our list of phases has no other structure of this formula, so none was compared.", "In a crystal of molecules, the gap in r²SCAN+rVV10 was typically 35 to 45% narrower than by G₀W₀ in our tests."], "caution": "Some of these results are doubtful; see the notes after them.", "values": {"formation_energy_eV_per_atom": -0.181, "energy_above_hull_meV_per_atom": 323, "cohesive_energy_eV_per_atom": 5.05, "band_gap_eV": 2.84, "gap_is_direct": true, "least_direct_gap_eV": 2.84, "density_g_per_cm3": 1.78, "volume_Å3_per_atom": 10.47, "magnetic_order": "none", "covalent_groups_of_non_metals_per_formula_unit": {"C8H5F2N3S": 1}, "dimensions_of_bonding": 0, "is_polar": false, "nearest_neighbours_Å": {"H–N": 1.01, "C–H": 1.08, "C–N": 1.31, "C–F": 1.35, "C–C": 1.38, "C–S": 1.74}, "neighbours": {"C1, C2 and C4": "1 H at 1.08 Å and 2 C at 1.38 to 1.39 Å (C–C–C 118 to 120°)", "C3 and C6": "1 F at 1.35 Å and 2 C at 1.38 to 1.40 Å", "C5": "3 C (2 at 1.40 and 1 at 1.45 Å)", "C7": "1 N at 1.31 Å, 1 C at 1.45 Å (N–C–C 124°) and 1 S at 1.75 Å", "C8": "2 N at 1.33 Å (124° apart) and 1 S at 1.74 Å", "H1, H2 and H3": "1 C at 1.08 Å", "H4": "1 N at 1.01 Å, facing 1 N at 2.13 Å (N–H···N 150°)", "H5": "1 N at 1.03 Å, facing 1 N at 1.94 Å (N–H···N 173°)", "N1 and N2": "1 C at 1.31 to 1.33 Å and 1 N at 1.35 Å (C–N–N 113 to 114°)", "N3": "2 H at 1.01 and 1.03 Å (122° apart) and 1 C at 1.33 Å", "S": "2 C at 1.74 and 1.75 Å (87° apart)", "F1 and F2": "1 C at 1.35 Å"}, "lowest_mixture_of_other_formulas": [{"formula": "NH4HF2", "space_group": "Pmna", "share_of_atoms": 0.421, "formation_energy_eV_per_atom": -1.183, "structure_is_from": "the Materials Project"}, {"formula": "C", "share_of_atoms": 0.421}, {"formula": "N2", "space_group": "P4_2/mnm", "share_of_atoms": 0.105, "formation_energy_eV_per_atom": -0.047, "structure_is_from": "the Materials Project"}, {"formula": "S", "share_of_atoms": 0.053}], "energy_above_that_mixture_meV_per_atom": 323}, "structure": {"cell": {"a": 8.444, "b": 8.788, "c": 10.799, "beta": 96.93}, "sites": [["C", "4e", 0.0783, 0.2162, 0.1537], ["C", "4e", 0.1063, 0.1564, 0.5834], ["C", "4e", 0.1368, 0.077, 0.1214], ["C", "4e", 0.1892, 0.1699, 0.4804], ["C", "4e", 0.2254, 0.0564, 0.0208], ["C", "4e", 0.2453, 0.1886, 0.9519], ["C", "4e", 0.292, 0.5895, 0.4901], ["C", "4e", 0.3904, 0.6839, 0.9008], ["H", "4e", 0.0129, 0.2236, 0.2336], ["H", "4e", 0.0641, 0.046, 0.6096], ["H", "4e", 0.2136, 0.0733, 0.4236], ["H", "4e", 0.4379, 0.591, 0.7391], ["H", "4e", 0.5038, 0.0166, 0.3752], ["N", "4e", 0.3312, 0.6968, 0.5717], ["N", "4e", 0.3868, 0.6749, 0.023], ["N", "4e", 0.4404, 0.5723, 0.8317], ["S", "4e", 0.3243, 0.6413, 0.3385], ["F", "4e", 0.1036, 0.5447, 0.6892], ["F", "4e", 0.3249, 0.1762, 0.8517]], "relaxed_in": "r²SCAN+rVV10", "before_relaxation": {"source": "a measured one from the Crystallography Open Database", "space_group": "P2_1/c", "cell": {"a": 9.092, "b": 8.74, "c": 10.936, "beta": 95.85}, "sites": [["C", "4e", 0.0792, 0.2061, 0.151], ["C", "4e", 0.1058, 0.165, 0.5851], ["C", "4e", 0.1392, 0.0705, 0.1185], ["C", "4e", 0.1877, 0.1719, 0.4856], ["C", "4e", 0.2264, 0.0549, 0.0209], ["C", "4e", 0.2444, 0.1889, 0.9567], ["C", "4e", 0.2938, 0.5912, 0.4899], ["C", "4e", 0.393, 0.6858, 0.9014], ["H", "4e", 0.0216, 0.211, 0.2165], ["H", "4e", 0.0681, 0.0715, 0.6078], ["H", "4e", 0.2039, 0.0851, 0.4397], ["H", "4e", 0.438, 0.5857, 0.7538], ["H", "4e", 0.4791, 0.0074, 0.3662], ["N", "4e", 0.3392, 0.6922, 0.5712], ["N", "4e", 0.3963, 0.6776, 0.0214], ["N", "4e", 0.4426, 0.5749, 0.8322], ["S", "4e", 0.3193, 0.6449, 0.3398], ["F", "4e", 0.1096, 0.5561, 0.6828], ["F", "4e", 0.3233, 0.1812, 0.8582]]}}, "measured": ["Measured at an unlisted temperature: a = 9.092 Å, b = 8.740 Å, c = 10.936 Å and β = 95.85° (Wang et al., Acta Crystallographica E, 2009; COD 2224414). The relaxed volume is 8.0% smaller. In the measured cell, the relaxed fractional coordinates put every atom but H within 0.14 Å of its measured place, and every H within 0.25 Å. A measured place of H is often rough, above all where it was found with X-rays, which hardly see H and put it too near the atom that it is bonded to."], "notes_on_the_results": {"notes": ["DFT reaches this structure both by itself and after a learned potential has taken the relaxation's first steps. No distortion of lower symmetry was looked for, except any that an order of spins or orbitals brings, so the crystal may be unstable against one.", "Its volume ends 8% smaller and its cell's a ends 7% shorter than in the measured structure from which it began. The calculation leaves out thermal and zero-point expansion.", "The strongest bonds, judged by their lengths, form separate C₈H₅N₃SF₂ groups, and the shortest contact between those is H–N at 1.94 Å. Between atoms other than H it is N–F at 2.93 Å.", "No moments survive from a start with parallel spins.", "The band gap is direct, at Γ."]}, "run_times": {"relaxation_and_ground_state": ["The learned potential PET-MAD, first guess at the structure, which DFT may not use (76 atoms): 54 s on 4 vCPUs (AMD EPYC).", "r²SCAN+rVV10 single point, 2 runs (76 atoms, 12 k-points, spin-polarised): 13 to 14 s each on 16 vCPUs (Intel Xeon).", "r²SCAN+rVV10 relaxation, 5 runs (76 atoms): from 13 s (12 k-points, 2 steps) to 61 s (12 k-points, 14 steps) on 16 vCPUs, summing to 2.3 min.", "r²SCAN+rVV10 single point with band energies, 2 runs (76 atoms, 12 k-points): 11 s (bands at 5 k-points) and 18 s (bands at 59 k-points) on 16 vCPUs.", "Together these used 55 vCPU-minutes."]}}